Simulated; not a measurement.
{"material": "amorphous SiO₂/largely crystalline HfO₂ with an oxide layer of 50% Ga and 50% Ti", "family": "dipole layers between amorphous silica and largely crystalline hafnia", "design": {"dopant": "Ga", "codopant": "Ti", "share": 50}, "added_cations_1e14_per_cm2": {"Ga": 3.63, "Ti": 3.63}, "method": "Learned potentials made this structure. NEP89 quenched the two films, and PET-MAD relaxed them, and then, with every mass set to 25 u, melted the middle of the stack at 5000 K, held it at 3200 K for 4.5 ps, cooled it to 1400 K in 9 ps and then to 100 K, and relaxed it. r²SCAN at 500 eV (PAW, Γ point, dipole correction) then relaxed it for up to 12 steps, towards 0.12 eV/Å. Atoms tagged 0 stayed where the potentials put them, and those tagged 2 moved as one body. The undoped stacks' and crystalline oxides' values were calculated beforehand in the DFT code, with the same PAW files. A threshold shift is the vacuum step of a blank, which is the same stack with a layer of HfO₂, less this stack's.", "check_against_measurements": "This method missed its check: for six elements, differences between mean shifts were 0.32 V off, where 0.25 was allowed and predicting no change gives 0.44. That supports a large change's direction, and not its size. The other quantities are unchecked. No measured shift was compared for Ga. Measured with Ti alone, in other stacks: about +0.25 V for 1 nm of its oxide (Maeng et al., Applied Physics Letters 96, 082905, 2010).", "limits": "There is no silicon channel, gate metal or fixed charge, and the layer was put at the interface by hand. The potentials have no explicit long-range electrostatics. PET-MAD's energies favour large dipoles more than r²SCAN's do, so it probably exaggerates differences between layers. The slab's free faces can set its gap. The melt's height is fixed by an assumed volume for each oxide, which the added thickness mostly repeats.", "note": "This is one small glass. Its step scatters from glass to glass by 0.6 to 1.2 V, depending on the layer, so only the mean of many is a prediction. A state's shares are as the DFT code divides it among the atoms, and another division would give other shares.", "zero_of_the_shifts": "The blank only adds HfO₂ to HfO₂, which should shift nothing, yet its vacuum step lies 0.26 ± 0.05 V from that of the stack with no layer, for an unknown cause. So the zero of these shifts is unsure by about that much, and those from the blank were mostly more negative than the measured ones.", "threshold_shift_of_all_cells_V": {"mean": 0.102, "standard_error": 0.063, "cells": 127, "mean_from_the_stack_with_no_layer": 0.364}, "r2SCAN": {"vacuum_step_hafnia_less_silica_eV": -1.783, "slab_gap_eV": 3.491, "highest_filled_state_shares": {"O": 0.95, "Si": 0.0, "Hf": 0.03, "Ti": 0.01, "Ga": 0.01}, "lowest_empty_state_shares": {"O": 0.21, "Si": 0.0, "Hf": 0.04, "Ti": 0.73, "Ga": 0.01}, "threshold_shift_V": 0.212, "largest_force_left_eV_per_angstrom": 0.109, "dopants": {"Ga": {"effective_coordination_number": 3.9, "oxygen_bond_angstrom": 1.863, "share_of_its_oxygens_on_Si": 0.21, "share_of_its_oxygens_on_Hf": 0.57}, "Ti": {"effective_coordination_number": 4.23, "oxygen_bond_angstrom": 1.873, "share_of_its_oxygens_on_Si": 0.3, "share_of_its_oxygens_on_Hf": 0.6}}, "Si_O_Si_bridges": 40, "oxygens_on_one_Si": 17, "O_O_bonds": 0}, "structure_from_the_learned_potentials": {"cell_angstrom": [10.5, 10.5, 29.0], "elements": "O Si Si O O Si Si O O Si O O O O O O Si Si O O O O O Si O O O O O Si O O Si Si Si O O O O O Si O Si O O Si O Si O O O O O O Si Si Si O Si O Si O O O O O Si Si Si O O O O O O O Hf O O Hf Hf O Hf O Hf O O Hf O O O Hf O O Hf O Hf O O Hf O O O O Hf O O O Hf Hf O O O Hf O Hf O Hf O O O Hf O Hf O Hf O O O Hf O O Hf O O Hf O Hf O O O Hf O O O Ti O O O Ti O O Ti Ga O O Ga Ti Ga O O O Ga O O O", "tags": "0111011010010010000011001111000001011000110100110100011000110100110110001221211212112121121222211112112222122112222121112112211212111221221121221111111111111111111111", "positions_angstrom": [[3.617, 1.126, 7.541], [1.76, 5.966, 12.199], [9.27, 1.106, 12.163], [7.342, 0.686, 9.967], [2.63, 7.328, 5.714], [7.207, 5.984, 11.897], [3.43, 1.158, 11.506], [6.095, 4.151, 5.951], [7.765, 7.113, 12.985], [1.507, 3.139, 6.337], [9.418, 0.23, 6.168], [2.021, 8.395, 10.116], [2.141, 4.634, 6.098], [0.182, 6.115, 6.16], [6.188, 2.973, 10.336], [10.441, 2.784, 6.005], [6.279, 2.517, 6.142], [1.749, 6.162, 6.49], [7.219, 9.412, 7.02], [8.988, 1.961, 8.091], [2.761, 10.216, 11.948], [8.85, 4.442, 14.613], [2.459, 2.173, 5.44], [8.832, 9.543, 7.121], [7.668, 1.757, 12.314], [4.348, 8.286, 11.284], [9.63, 7.828, 11.016], [1.933, 7.619, 12.526], [9.32, 8.074, 6.725], [2.61, 7.685, 8.81], [4.846, 8.746, 6.481], [6.202, 2.205, 7.74], [6.778, 5.261, 6.942], [10.497, 8.184, 19.756], [9.443, 6.507, 7.096], [9.73, 1.283, 10.602], [5.09, 0.996, 11.577], [1.699, 2.822, 7.932], [9.465, 6.393, 8.728], [7.808, 2.2, 5.69], [3.506, 7.768, 15.987], [6.176, 6.508, 10.779], [3.26, 8.761, 6.258], [1.38, 1.162, 17.76], [5.09, 1.649, 5.425], [9.194, 1.832, 6.466], [2.97, 1.498, 9.98], [2.762, 8.65, 11.539], [9.324, 9.931, 8.619], [8.549, 5.444, 11.109], [3.969, 6.852, 9.124], [2.619, 8.9, 7.735], [6.53, 4.688, 8.442], [0.776, 5.825, 10.853], [6.526, 1.571, 11.079], [3.077, 2.262, 8.568], [6.088, 8.315, 7.387], [6.265, 6.781, 6.897], [9.762, 6.36, 10.377], [6.275, 5.123, 12.942], [3.602, 1.123, 5.91], [2.846, 2.352, 12.401], [8.343, 5.433, 6.597], [1.749, 6.509, 8.098], [4.305, 7.06, 14.763], [6.654, 8.214, 18.079], [5.746, 3.326, 8.819], [8.851, 0.846, 9.302], [5.127, 7.49, 10.093], [5.972, 8.356, 9.02], [3.092, 10.142, 5.408], [4.138, 3.494, 8.668], [2.06, 1.184, 14.608], [0.23, 7.889, 21.569], [0.279, 9.64, 23.524], [6.603, 6.002, 19.522], [1.644, 9.639, 22.049], [6.39, 2.648, 15.065], [6.666, 9.677, 20.021], [6.893, 2.632, 22.067], [7.966, 6.604, 17.798], [5.482, 0.887, 21.579], [2.482, 2.855, 18.214], [4.082, 2.545, 19.453], [9.485, 4.383, 23.159], [9.437, 2.644, 19.565], [8.337, 9.636, 23.589], [10.206, 4.721, 19.584], [9.755, 7.65, 14.42], [8.005, 4.382, 21.781], [6.678, 0.777, 18.073], [6.893, 6.133, 22.067], [3.08, 9.637, 23.583], [8.339, 6.136, 23.589], [1.644, 2.638, 22.046], [4.173, 9.724, 19.326], [2.464, 6.26, 18.308], [4.019, 6.263, 19.7], [0.963, 4.457, 18.003], [6.896, 9.634, 22.063], [1.156, 3.421, 15.574], [4.04, 7.492, 17.533], [5.523, 2.632, 23.54], [5.478, 4.382, 21.581], [1.643, 6.139, 22.049], [2.759, 7.889, 21.765], [7.184, 6.33, 16.035], [8.008, 7.884, 21.776], [9.483, 7.885, 23.159], [5.195, 4.45, 19.355], [6.069, 3.663, 17.625], [5.479, 7.878, 21.58], [8.338, 2.632, 23.593], [9.485, 0.886, 23.158], [5.524, 6.13, 23.54], [0.167, 8.027, 16.31], [0.228, 4.387, 21.568], [5.24, 0.849, 19.519], [8.972, 2.558, 16.366], [3.246, 9.365, 15.821], [0.28, 2.638, 23.525], [1.389, 2.935, 13.642], [6.648, 2.727, 19.951], [4.226, 4.386, 23.161], [5.523, 9.634, 23.53], [10.068, 4.271, 16.287], [1.402, 5.94, 20.003], [2.762, 0.886, 21.763], [3.584, 4.57, 17.895], [4.227, 7.885, 23.161], [0.876, 7.835, 18.323], [0.485, 10.029, 15.982], [0.171, 0.858, 19.446], [2.758, 4.391, 21.765], [0.279, 6.136, 23.526], [5.142, 7.976, 19.39], [0.233, 0.892, 21.567], [4.228, 0.885, 23.16], [2.025, 7.017, 16.196], [8.681, 4.554, 18.111], [8.01, 0.885, 21.773], [7.856, 2.56, 18.28], [3.081, 2.637, 23.576], [3.081, 6.139, 23.58], [3.684, 1.906, 16.759], [2.364, 0.469, 16.107], [9.123, 0.654, 17.978], [3.377, 5.565, 12.276], [1.44, 2.511, 19.939], [4.57, 5.524, 13.703], [8.889, 8.534, 17.265], [9.296, 9.376, 19.711], [7.993, 2.514, 14.501], [8.352, 6.3, 14.656], [8.309, 0.755, 14.846], [9.773, 6.228, 16.566], [9.294, 8.315, 12.722], [7.841, 9.67, 18.487], [9.544, 0.642, 16.148], [1.147, 9.556, 20.018], [10.085, 2.148, 13.122], [9.487, 6.722, 19.529], [4.969, 3.189, 16.155], [4.176, 4.241, 14.846], [1.134, 4.916, 13.251], [9.323, 10.099, 12.633]]}, "structure_after_r2SCAN": {"cell_angstrom": [10.5, 10.5, 29.0], "elements": "O Si Si O O Si Si O O Si O O O O O O Si Si O O O O O Si O O O O O Si O O Si Si Si O O O O O Si O Si O O Si O Si O O O O O O Si Si Si O Si O Si O O O O O Si Si Si O O O O O O O Hf O O Hf Hf O Hf O Hf O O Hf O O O Hf O O Hf O Hf O O Hf O O O O Hf O O O Hf Hf O O O Hf O Hf O Hf O O O Hf O Hf O Hf O O O Hf O O Hf O O Hf O Hf O O O Hf O O O Ti O O O Ti O O Ti Ga O O Ga Ti Ga O O O Ga O O O", "tags": "0111011010010010000011001111000001011000110100110100011000110100110110001221211212112121121222211112112222122112222121112112211212111221221121221111111111111111111111", "positions_angstrom": [[3.617, 1.126, 7.541], [1.734, 5.962, 12.14], [9.322, 1.125, 12.084], [7.365, 0.673, 9.928], [2.63, 7.328, 5.714], [7.159, 5.91, 11.776], [3.49, 1.125, 11.474], [6.095, 4.151, 5.951], [7.618, 7.117, 12.814], [1.507, 3.139, 6.337], [9.418, 0.23, 6.168], [2.037, 8.39, 10.123], [2.141, 4.634, 6.098], [0.182, 6.115, 6.16], [6.186, 2.971, 10.331], [10.441, 2.784, 6.005], [6.279, 2.517, 6.142], [1.749, 6.162, 6.49], [7.219, 9.412, 7.02], [8.988, 1.961, 8.091], [2.817, 10.196, 11.928], [8.754, 4.395, 14.322], [2.459, 2.173, 5.44], [8.832, 9.543, 7.121], [7.72, 1.809, 12.206], [4.373, 8.235, 11.297], [9.571, 7.818, 10.913], [1.946, 7.594, 12.51], [9.32, 8.074, 6.725], [2.61, 7.685, 8.81], [4.846, 8.746, 6.481], [6.202, 2.205, 7.74], [6.778, 5.261, 6.942], [10.311, 8.118, 19.422], [9.443, 6.507, 7.096], [9.776, 1.316, 10.534], [5.144, 0.936, 11.534], [1.699, 2.822, 7.932], [9.465, 6.393, 8.728], [7.808, 2.2, 5.69], [3.368, 7.664, 15.676], [6.145, 6.411, 10.653], [3.26, 8.761, 6.258], [1.241, 1.066, 17.439], [5.09, 1.649, 5.425], [9.194, 1.832, 6.466], [2.988, 1.476, 9.967], [2.792, 8.627, 11.539], [9.324, 9.931, 8.619], [8.539, 5.393, 11.061], [3.969, 6.852, 9.124], [2.619, 8.9, 7.735], [6.53, 4.688, 8.442], [0.74, 5.817, 10.824], [6.547, 1.555, 11.018], [3.077, 2.262, 8.568], [6.088, 8.315, 7.387], [6.265, 6.781, 6.897], [9.736, 6.333, 10.344], [6.241, 5.012, 12.796], [3.602, 1.123, 5.91], [2.974, 2.355, 12.36], [8.343, 5.433, 6.597], [1.749, 6.509, 8.098], [4.209, 6.936, 14.499], [6.497, 8.142, 17.754], [5.746, 3.326, 8.819], [8.87, 0.846, 9.276], [5.126, 7.474, 10.07], [5.972, 8.356, 9.02], [3.092, 10.142, 5.408], [4.138, 3.494, 8.668], [1.948, 1.059, 14.339], [0.03, 7.834, 21.213], [0.079, 9.585, 23.168], [6.431, 5.926, 19.183], [1.445, 9.584, 21.693], [6.237, 2.605, 14.745], [6.468, 9.64, 19.661], [6.694, 2.577, 21.711], [7.806, 6.537, 17.499], [5.282, 0.832, 21.223], [2.299, 2.803, 17.826], [3.891, 2.484, 19.094], [9.285, 4.328, 22.803], [9.252, 2.581, 19.228], [8.137, 9.581, 23.233], [10.035, 4.651, 19.249], [9.655, 7.582, 14.178], [7.805, 4.327, 21.424], [6.517, 0.721, 17.707], [6.693, 6.078, 21.711], [2.88, 9.582, 23.227], [8.139, 6.081, 23.233], [1.444, 2.583, 21.69], [3.995, 9.678, 18.913], [2.297, 6.183, 17.987], [3.842, 6.2, 19.377], [0.81, 4.444, 17.696], [6.697, 9.579, 21.707], [1.114, 3.282, 15.482], [3.906, 7.411, 17.212], [5.323, 2.577, 23.184], [5.278, 4.327, 21.225], [1.443, 6.084, 21.693], [2.56, 7.834, 21.409], [7.038, 6.219, 15.746], [7.808, 7.829, 21.42], [9.284, 7.83, 22.803], [5.007, 4.383, 19.016], [5.909, 3.598, 17.286], [5.279, 7.823, 21.224], [8.138, 2.577, 23.236], [9.286, 0.83, 22.802], [5.324, 6.076, 23.184], [0.048, 7.973, 16.018], [0.028, 4.332, 21.211], [5.066, 0.795, 19.146], [8.869, 2.523, 16.083], [3.108, 9.251, 15.49], [0.081, 2.583, 23.168], [1.478, 2.934, 13.54], [6.464, 2.66, 19.599], [4.027, 4.331, 22.805], [5.323, 9.58, 23.174], [9.961, 4.225, 15.997], [1.219, 5.888, 19.674], [2.562, 0.831, 21.407], [3.426, 4.509, 17.55], [4.027, 7.83, 22.805], [0.719, 7.765, 18.017], [0.342, 9.954, 15.682], [0.008, 0.819, 19.098], [2.558, 4.336, 21.409], [0.08, 6.081, 23.169], [4.961, 7.927, 19.032], [0.033, 0.837, 21.211], [4.028, 0.83, 22.804], [1.89, 6.921, 15.892], [8.532, 4.49, 17.773], [7.81, 0.83, 21.416], [7.688, 2.498, 17.941], [2.881, 2.582, 23.22], [2.881, 6.084, 23.224], [3.569, 1.784, 16.455], [2.242, 0.352, 15.835], [8.975, 0.588, 17.652], [3.331, 5.512, 12.059], [1.251, 2.485, 19.568], [4.501, 5.405, 13.476], [8.735, 8.464, 16.942], [9.088, 9.28, 19.38], [7.863, 2.516, 14.233], [8.25, 6.242, 14.416], [8.192, 0.753, 14.571], [9.638, 6.172, 16.275], [9.156, 8.33, 12.562], [7.68, 9.598, 18.136], [9.447, 0.614, 15.839], [0.942, 9.512, 19.665], [10.167, 2.147, 13.017], [9.317, 6.655, 19.198], [4.818, 3.085, 15.84], [3.946, 4.102, 14.55], [1.142, 4.93, 13.231], [9.306, 10.105, 12.499]]}, "run_times": ["melt and quench of 2 cells with the learned potential PET-MAD, 64 runs (166 atoms): 3,446 to 5,649 s each on 4 vCPUs (AMD EPYC).", "r²SCAN relaxation, 128 runs (166 atoms): 92 to 744 s each on 16 vCPUs (AMD EPYC, Intel Xeon).", "HSE06 single point, 4 runs (166 atoms): 446 to 1,304 s each on 16 vCPUs (AMD EPYC, Intel Xeon)."]}